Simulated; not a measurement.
{"formula": "Cr2Rh6Pt", "space_group": "C2/m", "property": "electric field gradients and quadrupole couplings", "method": {"name": "r²SCAN", "program": "dft", "known_error": "These runs use the DFT code's usual PAW data, as the ground state did."}, "notes": ["The gradients are for atoms at rest. Vzz is the tensor's principal value of largest size. A coupling is the size of eQVzz/h, for the isotope's tabulated quadrupole moment Q (Stone, IAEA, INDC(NDS)-0833, 2021). A site's number counts its element's sites in the structure's order.", "Spin–orbit coupling is left out, which can move the gradients at and beside Pt. In our tests it moved some heavy elements' by next to nothing, and Bi's in Bi₂Se₃ by over half.", "We haven't compared a gradient at Pt with measurement, so the known error doesn't cover it.", "The gradients are those of the magnetic state, whose order, uneven filling of the orbitals or slight distortion can give a site a gradient or an asymmetry that the structure's symmetry forbids. Where it makes a site's atoms differ, the largest is given. An NQR line leaves out the hyperfine field of that order, which would split it.", "The remaining notes are on the crystal's structure and ground state.", "r²SCAN puts the magnetic metals Cr, Fe and Co too low in energy beside many of their compounds, so one that has been made can seem unstable, most of all where that element is among its competing phases.", "r²SCAN can give a metal moments that are too large, or that the real one lacks, and can choose the wrong order."], "caution": "Some of these results are doubtful; see the notes after them.", "structure": {"cell": {"a": 8.507, "b": 3.814, "c": 8.068, "beta": 108.6}, "sites": [["Cr", "4i", 0.3328, 0, 0.7771], ["Rh", "4i", 0.0022, 0, 0.6662], ["Rh", "4i", 0.3324, 0, 0.4477], ["Rh", "4i", 0.3357, 0, 0.1136], ["Pt", "2a", 0, 0, 0]], "relaxed_in": "r²SCAN", "starting_structure": "a calculated one from the Alexandria database"}, "values": {"sites": {"Cr": {"Vzz_1e21_V_per_m2": 0.48, "asymmetry": 0.26, "isotope": "53Cr", "quadrupole_coupling_size_MHz": 1.76, "highest_NQR_line_MHz": 0.887}, "Rh1": {"Vzz_1e21_V_per_m2": -0.6, "asymmetry": 0.63}, "Rh2": {"Vzz_1e21_V_per_m2": -1.93, "asymmetry": 0.86}, "Rh3": {"Vzz_1e21_V_per_m2": 0.99, "asymmetry": 0.41}, "Pt": {"Vzz_1e21_V_per_m2": -7.26, "asymmetry": 0.06, "Vzz_axis": "at 45° to its shortest bond (to Rh)"}}}, "ground_state": {"method": "r²SCAN", "program": "dft", "energy_above_hull_meV_per_atom": 46, "magnetic_order": "antiferromagnetic"}, "notes_on_the_results": {"notes": ["By Löwdin's projections in the DFT code, Pt's d orbitals hold 8.86 electrons, and dxy + dx²−y² − (dxz + dyz)/2 − dz² is +0.04, with z along the axis of Vzz. These counts move charge from anions to cations, so they compare only between sites with like neighbours, and to about 0.03 electron. A positive imbalance makes Vzz more positive, but uneven p orbitals, which aren't counted, often outweigh it.", "The gradient at Pt is what is left of large parts that cancel.", "At Cr, Rh1, Rh2 and Rh3, a coarser mesh of k-points may change the gradient by up to a quarter, or by 0.04 × 10²¹ V/m² where it is small.", "Where the asymmetry is near 1, Vzz's sign and axis say little."]}, "run_times": {"this_property": ["r²SCAN single point with electric field gradients (18 atoms, 784 k-points, spin-polarised): 2.1 min on 16 vCPUs (Intel Xeon).", "r²SCAN single point with electric field gradients on a coarser k-mesh as a check (18 atoms, 350 k-points, spin-polarised): 53 s on 16 vCPUs (Intel Xeon).", "r²SCAN single point (18 atoms, 350 k-points, spin-polarised): 2.2 min on 16 vCPUs (AMD EPYC).", "Together these used 84 vCPU-minutes."]}}